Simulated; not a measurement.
{"material": "In₀.₀₆₂₅Ga₀.₉₃₇₅N/Al₀.₆₈₇₅Ga₀.₃₁₂₅N on GaN(0001)", "family": "junctions of wurtzite nitrides and oxides", "design": {"substrate": "GaN", "face": "0001", "first": "In0.0625Ga0.9375N", "second": "Al0.6875Ga0.3125N"}, "junction": "In₀.₀₆₂₅Ga₀.₉₃₇₅N/Al₀.₆₈₇₅Ga₀.₃₁₂₅N on GaN(0001)", "substrate": "GaN", "face": "0001", "method": "VASP. Each layer is strained to the substrate's lattice and relaxed in r²SCAN+rVV10. Its band edges are HSE06's, plus the shift that spin–orbit coupling gives the valence edge in r²SCAN. A superlattice of the two, relaxed in r²SCAN, lines them up. An alloy's conduction edge is the centre of its lowest unfolded valley.", "check_against_measurements": {"summary": "Against ten measured wurtzite junctions, all with GaN or ZnO as one side, changes in the barrier for holes were worse than predicting none. That comes from ScAlN on GaN, which missed a second-hand value (Jin et al., 2020, as quoted by Lonergan et al., 2026) by 0.79 eV. Our DFT code gives the same barrier within 0.01, and the cause is unchecked. Scandium was left out of these rules after that was seen. The other nine missed by 0.07 on average, where their measured barriers average only 0.11 and none is over 0.25, so they miss the bar too. Of four barriers for electrons, two came out at about half the measured value, and one at over twice it. Larger barriers are unchecked, and the gaps weren't scored.", "properties": {"barrier for electrons": {"bar": "missed, with only four measured junctions against the six needed, which were 0.18 eV off on barriers that average 0.33", "least_change_taken_as_resolved": "0.35 eV"}, "barrier for holes": {"bar": "missed, with an error in a change of 0.25 eV, or 0.09 without one junction with scandium, where predicting no change has 0.17 and the bar is half of that", "least_change_taken_as_resolved": "0.35 eV"}}, "failed": {"barrier for holes, counting one junction with scandium, which was then left out of the family": "an error in a change of 0.25 eV, against a bar of 0.09 and 0.17 for predicting no change"}}, "limits": "The atoms are at rest and the interfaces abrupt. Each layer is taken as coherent and uniform, whether or not it could be grown so. This method's gaps are mostly too small, by up to about 0.3 eV in cubic III–V compounds, 0.5 in cubic II–VI ones and 0.9 in ZnO, so it can close a narrow gap that is really open. On this polar face the layers' polarisation gives them fields. The barriers are the steps at the interfaces, without those. An alloy's small cell can split its top valence bands without any strain, which lifts its valence edge. The small cell also mixes the valleys, so the conduction edge can lie 0.3 eV above the cell's lowest level, and is then uncertain by about 0.1. The line-up is the mean over two cuts of the alloy's cell, of which the first is shown.", "definition": "A barrier is the step in energy that a carrier meets in passing from the first layer into the second, as the mean of the superlattice's two interfaces. For electrons it is the second layer's conduction edge less the first's, and for holes the first layer's valence edge less the second's.", "barriers_eV": {"HSE06": {"electrons": 0.994, "holes": 0.49}, "HSE06 with spin–orbit coupling": {"electrons": 0.994, "holes": 0.491}}, "alignment_as_calculated": "of type I, with both carriers in the first layer", "fields_along_0001_in_the_superlattices_layers_MV_per_cm": [-4.0, 4.1], "first_layer": {"material": "In0.0625Ga0.9375N", "cell": "one special quasirandom structure of 32 atoms", "unstrained_a_by_Vegards_law_A": 3.204, "mean_strain_in_plane_percent": -0.69, "strain_along_growth_axis_percent": 0.42, "mean_tensile_stress_in_plane_GPa": -3.1, "mean_bond_lengths_A": {"Ga–N": 1.945, "In–N": 2.089}, "band_gap_eV": {"HSE06": 2.964, "HSE06 with spin–orbit coupling": 2.962}, "HSE06_valleys_above_conduction_edge_eV": {"Γ": [0.0], "U": [2.26, 2.26, 2.26], "K": [3.16], "M": [3.35, 3.35, 3.35]}, "r2SCAN_splitting_of_top_two_valence_bands_by_strain_and_the_cells_low_symmetry_eV": 0.008, "structure_before_relaxing": {"cell_A": [[6.364, 0.0, 0.0], [-3.182, 5.511, 0.0], [0.0, 0.0, 10.471]], "symbols": ["In", "N", "Ga", "N", "Ga", "N", "Ga", "N", "Ga", "N", "Ga", "N", "Ga", "N", "Ga", "N", "Ga", "N", "Ga", "N", "Ga", "N", "Ga", "N", "Ga", "N", "Ga", "N", "Ga", "N", "Ga", "N"], "positions_A": [[0.0, 1.837, 1.309], [0.0, 1.837, 3.272], [1.591, 0.919, 3.927], [1.591, 0.919, 0.654], [0.0, 1.837, 6.544], [0.0, 1.837, 8.508], [1.591, 0.919, 9.162], [1.591, 0.919, 5.89], [-1.591, 4.593, 1.309], [-1.591, 4.593, 3.272], [0.0, 3.674, 3.927], [0.0, 3.674, 0.654], [-1.591, 4.593, 6.544], [-1.591, 4.593, 8.508], [0.0, 3.674, 9.162], [0.0, 3.674, 5.89], [3.182, 1.837, 1.309], [3.182, 1.837, 3.272], [4.773, 0.919, 3.927], [4.773, 0.919, 0.654], [3.182, 1.837, 6.544], [3.182, 1.837, 8.508], [4.773, 0.919, 9.162], [4.773, 0.919, 5.89], [1.591, 4.593, 1.309], [1.591, 4.593, 3.272], [3.182, 3.674, 3.927], [3.182, 3.674, 0.654], [1.591, 4.593, 6.544], [1.591, 4.593, 8.508], [3.182, 3.674, 9.162], [3.182, 3.674, 5.89]]}, "structure_after_relaxing": {"cell_A": [[6.364, 0.0, 0.0], [-3.182, 5.511, 0.0], [0.0, 0.0, 10.472]], "symbols": ["In", "N", "Ga", "N", "Ga", "N", "Ga", "N", "Ga", "N", "Ga", "N", "Ga", "N", "Ga", "N", "Ga", "N", "Ga", "N", "Ga", "N", "Ga", "N", "Ga", "N", "Ga", "N", "Ga", "N", "Ga", "N"], "positions_A": [[0.0, 1.837, 1.336], [-0.0, 1.837, 3.447], [1.608, 0.909, 3.969], [1.684, 0.865, 0.591], [0.0, 1.837, 6.544], [0.0, 1.837, 8.511], [1.604, 0.911, 9.129], [1.599, 0.914, 5.917], [-1.582, 4.598, 1.297], [-1.587, 4.595, 3.269], [-0.0, 3.694, 3.969], [0.0, 3.781, 0.591], [-1.599, 4.588, 6.548], [-1.602, 4.587, 8.492], [-0.0, 3.69, 9.129], [0.0, 3.684, 5.917], [3.182, 1.827, 1.297], [3.182, 1.832, 3.269], [4.756, 0.909, 3.969], [4.68, 0.865, 0.591], [3.182, 1.846, 6.548], [3.182, 1.85, 8.492], [4.76, 0.911, 9.129], [4.765, 0.914, 5.917], [1.582, 4.598, 1.297], [1.587, 4.595, 3.269], [3.182, 3.674, 3.913], [3.182, 3.674, 0.661], [1.599, 4.588, 6.548], [1.602, 4.587, 8.492], [3.182, 3.674, 9.166], [3.182, 3.674, 5.872]]}}, "second_layer": {"material": "Al0.6875Ga0.3125N", "cell": "one special quasirandom structure of 32 atoms", "unstrained_a_by_Vegards_law_A": 3.127, "mean_strain_in_plane_percent": 1.76, "strain_along_growth_axis_percent": -0.78, "mean_tensile_stress_in_plane_GPa": 8.1, "mean_bond_lengths_A": {"Al–N": 1.91, "Ga–N": 1.959}, "band_gap_eV": {"HSE06": 4.448, "HSE06 with spin–orbit coupling": 4.447}, "HSE06_valleys_above_conduction_edge_eV": {"Γ": [0.0], "U": [1.41, 1.42, 1.42], "K": [1.91], "M": [2.0, 2.0, 2.01]}, "r2SCAN_splitting_of_top_two_valence_bands_by_strain_and_the_cells_low_symmetry_eV": 0.173, "structure_before_relaxing": {"cell_A": [[6.364, 0.0, 0.0], [-3.182, 5.511, 0.0], [0.0, 0.0, 9.967]], "symbols": ["Al", "N", "Al", "N", "Al", "N", "Ga", "N", "Al", "N", "Al", "N", "Al", "N", "Ga", "N", "Al", "N", "Ga", "N", "Al", "N", "Ga", "N", "Ga", "N", "Al", "N", "Al", "N", "Al", "N"], "positions_A": [[0.0, 1.837, 1.246], [0.0, 1.837, 3.115], [1.591, 0.919, 3.738], [1.591, 0.919, 0.623], [0.0, 1.837, 6.229], [0.0, 1.837, 8.098], [1.591, 0.919, 8.721], [1.591, 0.919, 5.607], [-1.591, 4.593, 1.246], [-1.591, 4.593, 3.115], [0.0, 3.674, 3.738], [0.0, 3.674, 0.623], [-1.591, 4.593, 6.229], [-1.591, 4.593, 8.098], [0.0, 3.674, 8.721], [0.0, 3.674, 5.607], [3.182, 1.837, 1.246], [3.182, 1.837, 3.115], [4.773, 0.919, 3.738], [4.773, 0.919, 0.623], [3.182, 1.837, 6.229], [3.182, 1.837, 8.098], [4.773, 0.919, 8.721], [4.773, 0.919, 5.607], [1.591, 4.593, 1.246], [1.591, 4.593, 3.115], [3.182, 3.674, 3.738], [3.182, 3.674, 0.623], [1.591, 4.593, 6.229], [1.591, 4.593, 8.098], [3.182, 3.674, 8.721], [3.182, 3.674, 5.607]]}, "structure_after_relaxing": {"cell_A": [[6.364, 0.0, 0.0], [-3.182, 5.511, 0.0], [0.0, 0.0, 9.993]], "symbols": ["Al", "N", "Al", "N", "Al", "N", "Ga", "N", "Al", "N", "Al", "N", "Al", "N", "Ga", "N", "Al", "N", "Ga", "N", "Al", "N", "Ga", "N", "Ga", "N", "Al", "N", "Al", "N", "Al", "N"], "positions_A": [[0.004, 1.838, 1.248], [0.035, 1.859, 3.147], [1.593, 0.918, 3.724], [1.591, 0.915, 0.702], [0.007, 1.839, 6.196], [0.006, 1.837, 8.085], [1.591, 0.915, 8.723], [1.594, 0.917, 5.628], [-1.595, 4.59, 1.248], [-1.594, 4.591, 3.158], [-0.006, 3.674, 3.734], [-0.038, 3.655, 0.682], [-1.594, 4.593, 6.197], [-1.627, 4.575, 8.096], [-0.005, 3.675, 8.713], [-0.002, 3.676, 5.637], [3.179, 1.844, 1.236], [3.146, 1.863, 3.136], [4.77, 0.925, 3.737], [4.774, 0.959, 0.686], [3.175, 1.842, 6.21], [3.176, 1.878, 8.107], [4.773, 0.921, 8.711], [4.77, 0.919, 5.693], [1.598, 4.586, 1.238], [1.593, 4.552, 3.193], [3.187, 3.672, 3.738], [3.223, 3.655, 0.626], [1.593, 4.585, 6.208], [1.626, 4.57, 8.112], [3.186, 3.674, 8.714], [3.184, 3.672, 5.634]]}}, "superlattice_before_relaxing": {"cell_A": [[6.364, 0.0, 0.0], [-3.182, 5.511, 0.0], [0.0, 0.0, 30.698]], "symbols": ["In", "N", "Ga", "N", "Ga", "N", "Ga", "N", "Ga", "N", "Ga", "N", "Ga", "N", "Ga", "N", "Ga", "N", "Ga", "N", "Ga", "N", "Ga", "N", "Ga", "N", "Ga", "N", "Ga", "N", "Ga", "N", "In", "N", "Ga", "N", "Ga", "N", "Ga", "N", "Ga", "N", "Ga", "N", "Ga", "N", "Ga", "N", "Al", "N", "Al", "N", "Al", "N", "Ga", "N", "Al", "N", "Al", "N", "Al", "N", "Ga", "N", "Al", "N", "Ga", "N", "Al", "N", "Ga", "N", "Ga", "N", "Al", "N", "Al", "N", "Al", "N", "Al", "N", "Al", "N", "Al", "N", "Al", "N", "Al", "N", "Ga", "N", "Ga", "N", "Al", "N"], "positions_A": [[0.0, 1.837, 1.336], [0.0, 1.837, 3.447], [1.608, 0.909, 3.969], [1.684, 0.865, 0.591], [0.0, 1.837, 6.544], [0.0, 1.837, 8.511], [1.604, 0.911, 9.129], [1.599, 0.914, 5.917], [-1.582, 4.598, 1.297], [-1.587, 4.595, 3.269], [-0.0, 3.694, 3.969], [0.0, 3.781, 0.591], [-1.599, 4.588, 6.548], [-1.602, 4.587, 8.492], [-0.0, 3.69, 9.129], [0.0, 3.684, 5.917], [3.182, 1.827, 1.297], [3.182, 1.832, 3.269], [4.756, 0.909, 3.969], [4.68, 0.865, 0.591], [3.182, 1.846, 6.548], [3.182, 1.85, 8.492], [4.76, 0.911, 9.129], [4.765, 0.914, 5.917], [1.582, 4.598, 1.297], [1.587, 4.595, 3.269], [3.182, 3.674, 3.913], [3.182, 3.674, 0.661], [1.599, 4.588, 6.548], [1.602, 4.587, 8.492], [3.182, 3.674, 9.166], [3.182, 3.674, 5.872], [0.0, 1.837, 11.808], [0.0, 1.837, 13.919], [1.608, 0.909, 14.441], [1.684, 0.865, 11.063], [-1.582, 4.598, 11.77], [-1.587, 4.595, 13.741], [-0.0, 3.694, 14.441], [0.0, 3.781, 11.063], [3.182, 1.827, 11.77], [3.182, 1.832, 13.741], [4.756, 0.909, 14.441], [4.68, 0.865, 11.063], [1.582, 4.598, 11.77], [1.587, 4.595, 13.741], [3.182, 3.674, 14.385], [3.182, 3.674, 11.133], [0.004, 1.838, 16.956], [0.035, 1.859, 18.855], [1.593, 0.918, 19.432], [1.591, 0.915, 16.41], [0.007, 1.839, 21.904], [0.006, 1.837, 23.793], [1.591, 0.915, 24.431], [1.594, 0.917, 21.336], [-1.595, 4.59, 16.956], [-1.594, 4.591, 18.866], [-0.006, 3.674, 19.442], [-0.038, 3.655, 16.39], [-1.594, 4.593, 21.905], [-1.627, 4.575, 23.804], [-0.005, 3.675, 24.421], [-0.002, 3.676, 21.345], [3.179, 1.844, 16.944], [3.146, 1.863, 18.844], [4.77, 0.925, 19.445], [4.774, 0.959, 16.394], [3.175, 1.842, 21.918], [3.176, 1.878, 23.815], [4.773, 0.921, 24.419], [4.77, 0.919, 21.402], [1.598, 4.586, 16.946], [1.593, 4.552, 18.901], [3.187, 3.672, 19.446], [3.223, 3.655, 16.334], [1.593, 4.585, 21.916], [1.626, 4.57, 23.82], [3.186, 3.674, 24.422], [3.184, 3.672, 21.342], [0.004, 1.838, 26.95], [0.035, 1.859, 28.848], [1.593, 0.918, 29.425], [1.591, 0.915, 26.403], [-1.595, 4.59, 26.949], [-1.594, 4.591, 28.859], [-0.006, 3.674, 29.436], [-0.038, 3.655, 26.383], [3.179, 1.844, 26.938], [3.146, 1.863, 28.837], [4.77, 0.925, 29.438], [4.774, 0.959, 26.387], [1.598, 4.586, 26.939], [1.593, 4.552, 28.894], [3.187, 3.672, 29.439], [3.223, 3.655, 26.328]]}, "superlattice_after_relaxing": {"cell_A": [[6.364, 0.0, 0.0], [-3.182, 5.511, 0.0], [0.0, 0.0, 30.698]], "symbols": ["In", "N", "Ga", "N", "Ga", "N", "Ga", "N", "Ga", "N", "Ga", "N", "Ga", "N", "Ga", "N", "Ga", "N", "Ga", "N", "Ga", "N", "Ga", "N", "Ga", "N", "Ga", "N", "Ga", "N", "Ga", "N", "In", "N", "Ga", "N", "Ga", "N", "Ga", "N", "Ga", "N", "Ga", "N", "Ga", "N", "Ga", "N", "Al", "N", "Al", "N", "Al", "N", "Ga", "N", "Al", "N", "Al", "N", "Al", "N", "Ga", "N", "Al", "N", "Ga", "N", "Al", "N", "Ga", "N", "Ga", "N", "Al", "N", "Al", "N", "Al", "N", "Al", "N", "Al", "N", "Al", "N", "Al", "N", "Al", "N", "Ga", "N", "Ga", "N", "Al", "N"], "positions_A": [[0.012, 1.843, 1.348], [0.0, 1.838, 3.465], [1.605, 0.908, 3.983], [1.687, 0.864, 0.587], [-0.002, 1.837, 6.547], [-0.001, 1.837, 8.521], [1.605, 0.911, 9.125], [1.598, 0.913, 5.936], [-1.583, 4.6, 1.306], [-1.589, 4.596, 3.287], [-0.003, 3.693, 3.98], [-0.004, 3.783, 0.595], [-1.6, 4.588, 6.555], [-1.602, 4.585, 8.504], [0.0, 3.69, 9.128], [-0.002, 3.684, 5.934], [3.173, 1.832, 1.317], [3.176, 1.834, 3.293], [4.754, 0.908, 3.972], [4.68, 0.869, 0.656], [3.182, 1.846, 6.552], [3.183, 1.849, 8.502], [4.759, 0.91, 9.128], [4.764, 0.914, 5.928], [1.582, 4.59, 1.311], [1.585, 4.591, 3.29], [3.181, 3.675, 3.927], [3.184, 3.674, 0.661], [1.598, 4.589, 6.552], [1.602, 4.587, 8.502], [3.181, 3.674, 9.166], [3.181, 3.675, 5.89], [0.001, 1.836, 11.799], [0.003, 1.835, 13.918], [1.61, 0.906, 14.436], [1.685, 0.865, 11.065], [-1.583, 4.599, 11.762], [-1.589, 4.597, 13.737], [-0.005, 3.694, 14.426], [0.001, 3.782, 11.07], [3.181, 1.826, 11.765], [3.18, 1.832, 13.741], [4.755, 0.912, 14.432], [4.679, 0.863, 11.07], [1.583, 4.597, 11.77], [1.588, 4.595, 13.751], [3.186, 3.673, 14.384], [3.181, 3.674, 11.139], [0.003, 1.839, 16.935], [0.036, 1.859, 18.832], [1.59, 0.92, 19.429], [1.601, 0.91, 16.4], [0.008, 1.839, 21.905], [0.007, 1.837, 23.783], [1.592, 0.916, 24.431], [1.593, 0.918, 21.323], [-1.593, 4.593, 16.964], [-1.594, 4.591, 18.86], [-0.006, 3.671, 19.442], [-0.038, 3.667, 16.379], [-1.593, 4.594, 21.902], [-1.625, 4.576, 23.791], [-0.004, 3.674, 24.419], [-0.002, 3.674, 21.333], [3.178, 1.84, 16.956], [3.146, 1.862, 18.842], [4.773, 0.927, 19.447], [4.763, 0.954, 16.388], [3.175, 1.841, 21.915], [3.177, 1.876, 23.802], [4.774, 0.922, 24.417], [4.771, 0.92, 21.392], [1.594, 4.587, 16.958], [1.593, 4.552, 18.899], [3.188, 3.672, 19.448], [3.221, 3.654, 16.351], [1.593, 4.584, 21.914], [1.626, 4.57, 23.807], [3.187, 3.673, 24.41], [3.184, 3.672, 21.333], [0.005, 1.838, 26.955], [0.036, 1.859, 28.852], [1.608, 0.91, 29.406], [1.591, 0.916, 26.393], [-1.599, 4.588, 26.937], [-1.601, 4.587, 28.833], [-0.006, 3.691, 29.418], [-0.036, 3.653, 26.371], [3.181, 1.849, 26.928], [3.147, 1.872, 28.815], [4.757, 0.918, 29.424], [4.777, 0.96, 26.376], [1.604, 4.584, 26.93], [1.602, 4.548, 28.872], [3.19, 3.673, 29.446], [3.224, 3.654, 26.302]]}, "run_times": ["r²SCAN+rVV10 relaxation of a strained layer in VASP, 2 runs (32 atoms): 817 to 2,400 s each on 16 vCPUs (AMD EPYC, Intel Xeon).", "r²SCAN and HSE06 levels of a strained layer in VASP, 2 runs (32 atoms): 1,006 to 2,507 s each on 16 vCPUs (Intel Xeon).", "r²SCAN levels of a strained layer, without and with spin–orbit coupling, in VASP, 2 runs (32 atoms): 559 to 1,528 s each on 16 vCPUs (Intel Xeon).", "r²SCAN relaxation of the superlattice in VASP, 2 runs (96 atoms): 1,695 to 3,336 s each on 60 vCPUs (AMD EPYC, Intel Xeon)."]}